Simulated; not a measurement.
{"formula": "Hf3Zr2Rh3", "space_group": "Immm", "property": "Bader charges", "method": {"name": "r²SCAN, with Bader's analysis of the density", "program": "our DFT code", "known_error": "In our tests on over 100 crystals, our DFT code's and VASP's mean charges of an element differed by 0.01 e in the median, and by about 0.3 e at most, in perchlorates, where our DFT code's match a calculation with all the electrons."}, "notes": ["Sites are numbered by element in the order of the structure's list, and are given only where an element's atoms differ by 0.05 e or more.", "A Bader charge is not an oxidation state: in a salt it's usually smaller, and in an alloy it also counts how the atoms share the space.", "Our own script averages the atoms' charges, and gives any maximum of the density on a bond between two like atoms of a non-metal or metalloid to those atoms.", "Electrons between the atoms, as in an electride, count as an atom's unless the density has a maximum there.", "The values leave out spin–orbit coupling."], "values": {"mean_charges_e": {"Hf": 1.35, "Zr": 0.61, "Rh": -1.76}, "charges_of_unlike_sites_e": {"Hf1": 1.62, "Hf2": 1.22, "Rh1": -1.59, "Rh2": -1.84}, "mean_basin_volumes_Å3": {"Hf": 14.8, "Zr": 17.3, "Rh": 22.6}}, "structure": {"cell": {"a": 3.438, "b": 4.571, "c": 18.704}, "sites": [["Hf", "2a", 0, 0, 0], ["Hf", "4j", 0.5, 0, 0.382], ["Zr", "4i", 0, 0, 0.2431], ["Rh", "2c", 0.5, 0.5, 0], ["Rh", "4j", 0.5, 0, 0.1164]], "relaxed_in": "r²SCAN", "starting_structure": "a calculated one from the Alexandria database"}, "ground_state": {"method": "r²SCAN", "program": "our DFT code", "energy_above_hull_meV_per_atom": 45, "magnetic_order": "none"}, "run_times": {"this_property": ["Our DFT code, r²SCAN single point with Bader charges (8 atoms, 640 k-points): 54 s on 4 vCPUs (AMD EPYC)."]}}